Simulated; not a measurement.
{"formula": "BiCuOSe", "space_group": "P4/nmm", "property": "the elastic constants, and the bulk, shear and Young's moduli", "method": {"name": "small strains, starting from the crystal as relaxed in r²SCAN+D3", "program": "our DFT code", "run_in": "r²SCAN+D3", "as_run": ["Our DFT code strained the relaxed crystal, in r²SCAN+D3."], "in_general": "The cell is strained slightly along each independent direction, its atoms are relaxed, and the elastic constants are read from the stresses, in the ground state's own method and magnetic order. The moduli are Hill's means for a dense polycrystal at 0 K. They say how a perfect crystal gives at first, and nothing of when it yields or breaks. Our DFT code, VASP or ABINIT gives the forces and stresses, and our own scripts fit the constants to them. Outside our DFT code they also relax the atoms, and they correct VASP's stress for its cutoff."}, "notes": ["Our DFT code strained the relaxed crystal, in r²SCAN+D3."], "structure": {"origin_choice": 2, "cell": {"a": 3.898, "c": 8.941}, "sites": [["Bi", "2c", 0.25, 0.25, 0.3597], ["Cu", "2a", 0.75, 0.25, 0], ["O", "2b", 0.75, 0.25, 0.5], ["Se", "2c", 0.25, 0.25, 0.8266]], "relaxed_in": "r²SCAN+D3", "starting_structure": "a calculated one from the Materials Project"}, "values": {"bulk_modulus_in_GPa": 92, "shear_modulus_in_GPa": 37, "Young's_modulus_in_GPa": 98}, "notes_on_the_results": {"notes": ["Elastic constants in GPa (atoms relaxed under strains of about 1%, x along a and y in the plane of a and b): C₁₁ = 163, C₁₂ = 69.9, C₁₃ = 66.2, C₃₃ = 111, C₄₄ = 32.1, C₆₆ = 47.6.", "A polycrystal, by Hill's mean: bulk modulus 91.6 GPa, shear modulus 37.1 GPa, Young's modulus 98.0 GPa, Poisson's ratio 0.32."]}, "run_times": {"this_calculation": ["Our DFT code, r²SCAN+D3 relaxation in a fixed cell for the elastic constants, 4 runs (8 atoms, 384 k-points): from 16 s (3 steps) to 33 s (5 steps) on 16 vCPUs (AMD EPYC), summing to 88 s.", "Our DFT code, r²SCAN+D3 relaxation in a fixed cell for the elastic constants (8 atoms, 384 k-points, 1 step): 13 s on 4 vCPUs (AMD EPYC).", "Together these used 24 vCPU-minutes."]}}